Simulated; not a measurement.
{"formula": "Ni3Al2B2", "space_group": "Cmmm", "property": "orbital make-up of the electronic states", "method": {"name": "r²SCAN, with Löwdin's projections of the states", "program": "our DFT code", "known_error": "In our tests on 61 crystals, our DFT code and VASP agreed within 0.05 eV on a centre and 1 point on a share nine times in ten, but another choice of orbitals often changes a share by 10 to 60% of itself, and typically moves a centre by 0.1 eV, or by 0.3 for an early metal's d and 0.7 for a metal's p."}, "notes": ["Our DFT code projects the states on free atoms' orbitals, made orthogonal by Löwdin's method, and our own script averages over energy, so counts and shares are approximate.", "A shell's centre is the mean energy of the middle 80% of its filled states, over all its element's atoms, and its marks are the means around their 10% and 90% points. Its count includes its share of the bonds, so a formally empty shell has one too.", "Energies are from the Fermi level, and states are counted down to −12 eV, or −17 for Al 3p and B 2p. A shell may have gaps between its marks, so its centre is a mean and needn't be a level. Weight in a distant band can pull a mark far out, and the centre too.", "Densities of states are of both spins, and are converged to about 5%, except beside narrow peaks and in dips. Those at the Fermi level are averaged over about 0.1 eV, so beside a steep edge they take in its tail.", "The rest of the states lies in shells that aren't named, such as most elements' outer s, or in no orbital, as between the atoms. Most metals' empty p shells aren't projected on, so their neighbours' counts and shares take in part of that weight."], "structure": {"cell": {"a": 2.937, "b": 16.781, "c": 2.809}, "sites": [["Ni", "2a", 0, 0, 0], ["Ni", "4i", 0, 0.1806, 0], ["Al", "4j", 0, 0.4165, 0.5], ["B", "4j", 0, 0.2778, 0.5]], "relaxed_in": "r²SCAN", "starting_structure": "a calculated one from the Alexandria database"}, "values": {"filled_shells": {"Ni 3d": {"electrons_per_atom": 8.8, "centre_eV": -2.79, "lower_mark_eV": -5.0, "upper_mark_eV": -1.2}, "Al 3p": {"electrons_per_atom": 2.3, "centre_eV": -4.84, "lower_mark_eV": -9.1, "upper_mark_eV": -1.3}, "B 2p": {"electrons_per_atom": 2.7, "centre_eV": -6.1, "lower_mark_eV": -10.8, "upper_mark_eV": -1.6}}, "states_at_the_fermi_level_per_eV_per_atom": 0.26, "mean_states_per_eV_per_atom_in_ranges_from_the_fermi_level": {"−1.5 to 0 eV": 0.5, "−0.3 to 0 eV": 0.33, "0 to 0.3 eV": 0.21, "0 to 1.5 eV": 0.27}, "shares_at_the_fermi_level_percent": {"Ni 3d": 52, "Al 3p": 21, "B 2p": 17, "the rest": 10}, "states_at_the_fermi_level_per_eV_per_atom_of_its_element": {"Ni 3d": 0.32, "Al 3p": 0.19, "B 2p": 0.16}}, "ground_state": {"method": "r²SCAN", "program": "our DFT code", "energy_above_hull_meV_per_atom": 82, "magnetic_order": "none"}, "notes_on_the_results": {"notes": ["Within 1.5 eV of the Fermi level the density of states, per eV and atom and averaged over about 0.1 eV, is highest (0.80) at −1.30 eV. Within 1.5 eV of the Fermi level it is lowest (0.17) at +0.45 eV."]}, "run_times": {"this_property": ["Our DFT code, r²SCAN single point with density of states (7 atoms, 1,872 k-points, 23×23×23 k-mesh for the density of states): 18 s on 16 vCPUs (AMD EPYC)."]}}